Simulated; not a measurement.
{"material": "AuSn₂ with Ni on 2 of 8 Au sites", "family": "alloyed compounds of solder joints and wire bonds", "design": {"compound": "AuSn2", "pad_additive": "Ni", "pad_percent": 30, "solder_additive": "none", "solder_percent": 50}, "formula": "Au3NiSn8", "started_from": "a measured structure of the plain compound (Zeitschrift für Naturforschung B 61, 108, 2006; Crystallography Open Database 7209398)", "space_group_of_that_start": "Pbca", "method": "r²SCAN, at 0 K, with the cell and atoms relaxed and without spin–orbit coupling", "check_against_measurements": {"summary": "For plain compounds the change of volume passed its check against diffraction, where differences between two missed by 1.6 percentage points (root mean square, 106 crystals), or 2.1 for those of Fe and Co (19). So did an additive's effect on it in alloys without Fe or Co, missing by 0.8 in 10 series. The heat was compared with calorimetry on 52 crystals, and on 11 additions, whose effects it missed by 3.7 kJ for each mole of atoms, against a bar of 2.5, and the energy above rivals is unchecked.", "properties": {"change of volume": {"bar": "missed, with an error in an additive's effect of 1.01 percentage points in alloys with Fe or Co, the only ones that missed, against a bar of 1 and 1.7 for predicting no change", "least_change_taken_as_resolved": "2.2 percentage points"}, "heat of reaction": {"bar": "missed, with an error in a change of 11 kJ for each mole of atoms, against a bar of 8 and 27 for predicting no change", "least_change_taken_as_resolved": "11.1 kJ/mol of atoms"}}}, "warnings": "The compound is in the lowest of the ordered structures that were tried, which isn't always the one that is known, and it may form only when hot or under pressure. Most measured compounds of Cu, Ni, Fe and Co give out more heat than is calculated, so a positive heat needn't mean that one doesn't form. The rivals are the elements and a list of binary compounds, calculated in the same way, with no solid solutions or ternary compounds. Phonons aren't tested.", "volume_change_on_forming_from_the_solid_elements_percent": -0.19, "heat_of_formation_kJ_per_mole_of_atoms": -15.71, "energy_above_its_rivals_kJ_per_mole_of_atoms": 1.29, "rivals_lowest_mixture_by_shares_of_the_atoms": {"Sn": 0.056, "AuSn2": 0.75, "Ni3Sn4": 0.194}, "largest_move_of_an_atom_on_relaxing_angstrom": 0.29, "largest_strain_of_the_cells_shape_percent": 2.2, "passes_the_test_of_stability": true, "test_of_stability": "On relaxing, no atom moves by over 0.6 Å and the cell's shape strains by at most 12%. The crystal also lies at most 5 kJ for each mole of atoms above its rivals, or, if the compound without additives already lies above its own rivals, at most 5 kJ more than that.", "volume_cubic_angstrom_per_atom": 23.592, "density_g_per_cm3": 9.381, "structure_before_relaxing": {"cell_angstrom": [[6.9048, 0.0, 0.0], [0.0, 7.018, 0.0], [0.0, 0.0, 11.7847]], "symbols": ["Au", "Au", "Au", "Au", "Au", "Au", "Ni", "Ni", "Sn", "Sn", "Sn", "Sn", "Sn", "Sn", "Sn", "Sn", "Sn", "Sn", "Sn", "Sn", "Sn", "Sn", "Sn", "Sn"], "fractional_positions": [[0.0118, 0.1081, 0.1165], [0.9882, 0.8919, 0.8835], [0.4882, 0.8919, 0.6165], [0.5118, 0.1081, 0.3835], [0.5118, 0.3919, 0.8835], [0.4882, 0.6081, 0.1165], [0.9882, 0.6081, 0.3835], [0.0118, 0.3919, 0.6165], [0.1291, 0.0278, 0.6723], [0.8709, 0.9722, 0.3277], [0.3709, 0.9722, 0.1723], [0.6291, 0.0278, 0.8277], [0.6291, 0.4722, 0.3277], [0.3709, 0.5278, 0.6723], [0.8709, 0.5278, 0.8277], [0.1291, 0.4722, 0.1723], [0.1474, 0.2488, 0.4106], [0.8526, 0.7512, 0.5894], [0.3526, 0.7512, 0.9106], [0.6474, 0.2488, 0.0894], [0.6474, 0.2512, 0.5894], [0.3526, 0.7488, 0.4106], [0.8526, 0.7488, 0.0894], [0.1474, 0.2512, 0.9106]]}, "structure_after_relaxing": {"cell_angstrom": [[6.7686, 0.0073, 0.0264], [0.0075, 6.9731, 0.0272], [0.0449, 0.0443, 11.9965]], "symbols": ["Au", "Au", "Au", "Au", "Au", "Au", "Ni", "Ni", "Sn", "Sn", "Sn", "Sn", "Sn", "Sn", "Sn", "Sn", "Sn", "Sn", "Sn", "Sn", "Sn", "Sn", "Sn", "Sn"], "fractional_positions": [[0.01214, 0.12136, 0.12694], [0.98786, 0.87864, 0.87306], [0.48441, 0.88805, 0.61238], [0.51559, 0.11195, 0.38762], [0.51512, 0.38089, 0.87453], [0.48488, 0.61911, 0.12547], [0.99241, 0.60196, 0.39035], [0.00759, 0.39804, 0.60965], [0.10948, 0.04885, 0.66577], [0.89052, 0.95115, 0.33423], [0.37952, 0.98728, 0.18065], [0.62048, 0.01272, 0.81935], [0.64718, 0.48301, 0.3326], [0.35282, 0.51699, 0.6674], [0.88662, 0.50758, 0.80827], [0.11338, 0.49242, 0.19173], [0.13893, 0.26741, 0.4241], [0.86107, 0.73259, 0.5759], [0.3538, 0.7346, 0.91624], [0.6462, 0.2654, 0.08376], [0.6638, 0.25284, 0.58795], [0.3362, 0.74716, 0.41205], [0.85377, 0.76427, 0.08109], [0.14623, 0.23573, 0.91891]]}, "additives_sites": "One ordered arrangement, the lowest that the learned potential PET-MAD found on relaxing candidates. It also gave the starting volume.", "unused_percentage": "Where the design's additive is \"none\", nothing is added, and the percentage beside it has no effect.", "run_times": ["search of arrangements with the learned potential PET-MAD (24 atoms): 40 s on 16 vCPUs (Intel Xeon).", "r²SCAN relaxation of the cell (24 atoms): 1,553 s on 16 vCPUs (Intel Xeon).", "r²SCAN relaxation of the cell (24 atoms): 573 s on 60 vCPUs (AMD EPYC).", "r²SCAN bands in the DFT code (24 atoms): 58 s on 60 vCPUs (AMD EPYC)."]}